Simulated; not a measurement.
{"fragment": "CH3CHNCH3", "formula": "C3H7N", "face": "RuAl(100)", "about": "Part of a network of reactions for the thermal atomic layer deposition of RuAl on itself. The slab was cut from the crystal at rev-vdW-DF2's lattice (a = 2.993 Å), and is 8.8 Å thick, with its lowest 57% of atoms held and Al outermost. In rev-vdW-DF2 it had the lowest surface energy of 8 endings of 5 low-index faces that aren't polar, each in its smallest cell, at chemical potentials midway between those of the film's equilibria with its two neighbouring solids. In rev-vdW-DF2's tests of this slab with Cl, CO and an adatom, a finer k-mesh than the energies' moved an energy of adsorption by up to 0.02 eV (0.9%), a wider cell (where the site was the same) by 0.02 eV (0.9%), and more held layers by 0.02 eV (1.2%), where the percentages are of those energies' mean size.", "method": "Plane-wave PAW DFT. rev-vdW-DF2 made the structures and vibrations, from starts that learned potentials proposed, and r²SCAN+rVV10, optB88-vdW and RPBE are single points on those structures. optB88-vdW is close kin to rev-vdW-DF2, so their agreement shows little, and RPBE has no dispersion, so it binds large fragments too weakly. A star marks what is adsorbed. Each fragment is alone in its cell on a clean face, where a film that grows is crowded and rough. Energies are electronic, with no zero-point energy unless they say so. The slab is Al48Ru36, with its lowest 48 atoms held, in a cell of 1.07 nm² by 27.5 Å, with a dipole correction. Its k-mesh is 2×2 shifted for structures and 3×3 for energies, which are extrapolated from a Gaussian smearing of 0.2 eV. Each energy had a search for lower electronic states. rev-vdW-DF2's also tested for a magnet, and the other methods have spin only where it found one. Free molecules and solids were relaxed in rev-vdW-DF2 too, in cells and meshes of their own, and each method has one cutoff for them and the slab. Atoms count as bonded within 1.22 times the sum of their covalent radii plus 0.1 Å, and hollows of different stacking aren't told apart. Wavenumbers are with the slab held still, so by the reduced mass the stretch of a bond to one of its atoms is too low, by up to about half where that atom is much the lighter.", "search": "The learned potential PET-MAD relaxed 112 starts, which were made by docking it at random sites. It then tried 64 changes to the lowest. Another learned potential relaxed 144 more starts. DFT relaxed 5 of the proposed structures.", "known_errors": ["Against 9 binding energies of H, O and small molecules on Ru, Rh and Ir, derived from measurements, the mean absolute error was 0.33 eV (29% of the mean size) in rev-vdW-DF2, 0.49 (43%) in r²SCAN+rVV10, 0.33 (29%) in optB88-vdW and 0.29 (25%) in RPBE. In rev-vdW-DF2, all of them were too strong. RPBE's error is mostly that of NH₃ and two alkanes, which it binds too weakly or not at all. In rev-vdW-DF2, 7 differences between them of over 0.2 eV (0.61 on average) were 25% off, and 100% had the right sign. So rev-vdW-DF2 missed our pass mark (0.2 eV and 25%, with differences under 50% off and 85% right in sign). Trends between faces are barely tested. No measured case had a halogen, a precursor or a large ligand, or was on Mo or a compound.", "A random 75 early fragments were searched again, about three times as hard and from another seed. In rev-vdW-DF2 that found a state over 0.1 eV lower (3% of a mean formation energy) in 6 of them, by at most 0.8 eV. The larger ones among them had had about 50 to 65 starts on PET-MAD, where later ones have 112."], "adsorption_energy_eV": {"reaction": "CH3CHNCH3(g) → CH3CHNCH3*", "rev-vdW-DF2": -1.43, "r²SCAN+rVV10": -1.33, "optB88-vdW": -1.54, "RPBE": -0.52, "range": "1.02 eV, 85% of their mean size (0.21 eV without RPBE)", "signs": "agree"}, "formation_energy_eV": {"reaction": "3 CH4(g) + NH3(g) → CH3CHNCH3* + 4 H2(g)", "rev-vdW-DF2": 2.03, "r²SCAN+rVV10": 2.57, "optB88-vdW": 1.87, "RPBE": 3.29, "range": "1.42 eV, 58% of their mean size (0.70 eV without RPBE)", "signs": "agree"}, "desorption": {"about": "Whole, by detailed balance with an ideal gas, assuming that every collision sticks with no barrier, on 15 sites a nm². It may react sooner. The adsorbate's atoms vibrate harmonically on a rigid slab, with imaginary modes and those under 50 cm⁻¹ raised to that, which understates the entropy of what is loosely bound.", "°C": [200, 300, 400], "rev-vdW-DF2_zero_point_change_on_adsorbing_eV": 0.01, "free_energy_of_adsorption_at_10_Pa_eV": {"rev-vdW-DF2": [-0.06, 0.22, 0.5], "r²SCAN+rVV10": [0.03, 0.32, 0.6], "optB88-vdW": [-0.17, 0.11, 0.39]}, "log10_rate_constant_per_s": {"rev-vdW-DF2": [3.4, 5.9, 7.7], "r²SCAN+rVV10": [4.4, 6.8, 8.4], "optB88-vdW": [2.2, 5.0, 6.9], "range": [2.2, 1.8, 1.5]}, "unbound_at_this_structure_or_too_weakly_bound_for_a_rate_in": ["RPBE"]}, "in_rev-vdW-DF2": {"bonded": "C to 1 Al; N to 2 Al", "bonds_to_the_slab_Å": {"C5–Al(s)": [2.11], "N7–Al(s)": [1.98, 2.18]}, "own_bonds_Å": {"C1–C5": 1.52, "C5–N7": 1.52, "N7–C8": 1.47}, "bader_charge_e": -1.61, "bader_charges_e": {"C1": 0.01, "C5": -0.31, "N7": -1.43, "C8": 0.3}, "work_function_eV": {"clean": 3.36, "with_it": 3.38}, "largest_move_of_a_slab_atom_Å": 0.32, "wavenumbers_cm-1": "99 117 138 190 223 247 258 298 334 497 570 746 882 970 1019 1043 1075 1105 1151 1279 1344 1378 1389 1426 1439 1449 2760 2835 2876 2913 2938 2954 2986", "poses_and_their_eV_above_it_on_the_structures_mesh": [["C to 1 Al; N to 2 Al", 0.0], ["C to 1 Al; N to 1 Al", 0.02], ["C to 1 Al; N to 2 Al", 0.06], ["N to 1 Al", 0.35]], "structure_Å": "C1 0.00 0.00 2.81; H2 0.37 0.88 2.23; H3 0.64 -0.03 3.71; H4 -1.02 0.25 3.14; C5 0.02 -1.28 2.00; H6 -0.39 -2.10 2.63; N7 1.43 -1.72 1.64; C8 2.18 -2.20 2.82; H9 3.16 -2.59 2.50; H10 2.35 -1.40 3.56; H11 1.63 -3.02 3.33; Al(s) -1.14 -1.29 0.23; Al(s) 1.22 -2.90 0.07; Al(s) 2.61 -0.61 0.17"}, "run_times": ["a search for a fragment's poses with the learned potential PET-MAD (95 atoms): 378 s on 16 vCPUs (AMD EPYC).", "relaxations with a learned potential, and not DFT (95 atoms): 24 s on one shared H100.", "rev-vdW-DF2 relaxation of a slab, 6 runs (84 to 95 atoms): 28 to 380 s each on 16 vCPUs (AMD EPYC).", "rev-vdW-DF2 single point on a slab, with a search for lower electronic states, 4 runs (84 to 95 atoms): 16 to 703 s each on 16 vCPUs (AMD EPYC, Intel Xeon).", "r²SCAN+rVV10 single point on a slab, with a search for lower electronic states, 2 runs (84 to 95 atoms): 105 to 272 s each on 16 vCPUs (AMD EPYC, Intel Xeon).", "optB88-vdW single point on a slab, with a search for lower electronic states, 2 runs (84 to 95 atoms): 30 to 85 s each on 16 vCPUs (AMD EPYC, Intel Xeon).", "RPBE single point on a slab, with a search for lower electronic states, 2 runs (84 to 95 atoms): 25 to 32 s each on 16 vCPUs (AMD EPYC).", "rev-vdW-DF2 force constants of an adsorbate by finite differences in the DFT code, 2 runs (95 atoms): 459 to 539 s each on 16 vCPUs (AMD EPYC)."]}